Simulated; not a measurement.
{"formula": "Ba3W2O9", "space_group": "R-3c", "property": "point defect", "of": {"defect": "interstitial H"}, "method": {"name": "DD-RSH-CAM supercell at one k-point, with the atoms held where r²SCAN left them after a search in PBEsol, and corrected for its size", "program": "VASP 6.6.1, with our DFT code for the band gap and the permittivities, and pydefect 0.10.1 for the correction", "known_error": "Hydrogen's levels were 0.13 eV from measured ones on average in eight semiconductors, though in wide gaps it came out deep where a shallow state is also seen."}, "notes": ["Charges from +1 to −1 were calculated, in a supercell of 56 atoms whose images lie 10.2 Å apart. There, at one mean-value k-point, away from Γ, VASP relaxed twelve defect structures with PBEsol, and then, with r²SCAN, the best at each charge that the defect held. A relaxation stops, often at its first step in the second functional, once it is predicted to gain under 4 meV more in the first or 8 meV in the second, and that gain is counted. One that runs out of steps may have up to 50 meV left. The size correction (after Kumagai and Oba) uses a static permittivity of 17.2 to 18.2 by axis.", "Only its likeliest places were calculated, so a lower one may have been missed. Only the nearest neighbours are listed, so longer bonds may be left out.", "The remaining notes are on the crystal's structure and ground state.", "In a wide-gap oxide of Ti, V, Nb, Ta, Mo or W, the gap in r²SCAN is typically 0 to 15% below the measured edge of absorption, by our tests."], "structure": {"cell": {"a": 10.158, "c": 13.996}, "sites": [["Ba", "18e", 0.3291, 0, 0.25], ["W", "12c", 0, 0, 0.145], ["O", "18e", 0.8549, 0, 0.25], ["O", "36f", -0.0014, 0.1604, 0.0897]], "relaxed_in": "r²SCAN", "starting_structure": "a measured one from the Crystallography Open Database"}, "values": {"host_band_gap_eV": 6.46, "stable_charges": [1, -1], "transition_levels": [{"charges": "+1/-1", "above_valence_band_eV": 5.05, "below_conduction_band_eV": 1.41}]}, "ground_state": {"method": "r²SCAN", "program": "our DFT code", "energy_above_hull_meV_per_atom": 0, "magnetic_order": "none"}, "notes_on_the_results": {"notes": ["VASP then ran DD-RSH-CAM on four of the defect's structures and on the perfect cell, with the atoms held. Those are the states that were stable in r²SCAN or might become so, and the hybrid hasn't tested any other charge. The valence-band top is the perfect cell's highest level, moved by r²SCAN's step from its k-point to the true top, and the gap of 6.5 eV is DD-RSH-CAM's by our DFT code. These values leave out spin–orbit coupling, which narrows the ground state's gap by 0.05 eV. DD-RSH-CAM's share of exact exchange falls from 100% at short range to 26% at long range, which is the inverse of the crystal's electronic permittivity, and is half way between at 0.3 Å. Where a band edge is made of d levels whose shell isn't full, DD-RSH-CAM's gap can be far too wide: by 1 to 3 eV in the monoxides from MnO to NiO (Liu et al., 2020, J. Phys.: Condens. Matter 32, 015502). In our tests it is 0.7 eV too wide in TiO₂, whose shell is empty, and in LiCoO₂, whose cobalt has no moment, it is 6.5 eV where HSE06 gives 4.2.", "As the Fermi level rises through the gap, the defect's charge goes from +1 to −1. (+1/−1) lies 5.05 eV above the valence-band top and 1.41 eV below the conduction-band bottom. It takes more than one electron at once (negative U), and there the charge 0 lies 0.20 eV higher.", "Counting from the valence-band top, the study from r²SCAN's energies, in HSE06's gap of 5.0 eV, has (+1/−1) at 3.83 eV. That puts (+1/−1) 1.18 eV below HSE06's conduction-band bottom.", "At a charge of +1, it has 1 O at 0.99 Å. At a charge of −1, it has 2 W at 1.82 Å and 6 O at 2.16 Å."]}, "run_times": {"this_property": ["Our DFT code, r²SCAN DFPT permittivity and Born charges with their ground state (28 atoms, 3×3×3 k-mesh, further k-points of its own for the field's response): 15 s on 16 vCPUs (AMD EPYC).", "Our DFT code, RPA@r²SCAN dielectric matrix at one q-point with its ground state (28 atoms, 4 k-points, 1,739 empty bands, 150 eV screening cutoff): 57 s on 16 vCPUs (AMD EPYC).", "Our DFT code, DD-RSH-CAM single point (28 atoms, 3×3×3 k-mesh): 74 s on 16 vCPUs (AMD EPYC).", "Our DFT code, DD-RSH-CAM's screened stand-in single point with band energies (28 atoms, 3×3×3 k-mesh, bands at 2 k-points): 99 s on 16 vCPUs (AMD EPYC).", "Our DFT code, HSE06 single point with band energies (28 atoms, 3×3×3 k-mesh, bands at 2 k-points): 1.7 min on 16 vCPUs (AMD EPYC).", "Our DFT code, r²SCAN single point with band energies (28 atoms, 54 k-points, bands at 4 k-points): 16 s on 4 vCPUs (AMD EPYC).", "Our DFT code, r²SCAN DFPT Γ-point phonons, permittivity and Born charges with their ground state (28 atoms, 3×3×3 k-mesh, further k-points of its own for the field's response): 56 s on 16 vCPUs (AMD EPYC).", "pydefect, finite-size charge corrections, 19 runs: 2 to 4 s each on 4 vCPUs (AMD EPYC), summing to 44 s.", "Its runs, timed or not, include those on the perfect crystal, and the semilocal search for the defect's structures."]}}